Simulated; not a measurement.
{"formula": "AgIr2S4", "space_group": "Fd-3m", "property": "optical response and colour of a metal", "method": {"name": "r²SCAN", "program": "dft", "known_error": "In our tests on 21 metals, its reflectance near 633 nm missed the measured one by 4 percentage points in the median, but by 19 to 28 in copper, TiN and AuAl₂, and in an earlier test by 38 in VN."}, "notes": ["The spectrum is that of independent particles, without local fields or spin–orbit coupling. The free electrons' damping isn't calculated, but taken as 0.1 eV. The transitions between bands are smeared by 0.1 eV, and their lifetimes, which would smooth peaks and dips, are left out.", "A reflectance is a flat surface's at normal incidence, and the colour is that of its mirror reflection in daylight. They and ε are means over polarisations. The film is free-standing and has that mean ε, and the sunlight is AM1.5G. The sphere is far smaller than the wavelength, and a value for a range is a mean over photon energy.", "The lowest plasmon is taken as the first energy at which ε₁ rises through zero with an ε₂ under 2, or under 5 if that zero is sharp. The strongest peak of energy loss can lie far higher. Over 8 eV ε₁ often grazes zero, so the plasmon can be many eV wide, and another zero could have counted. Its energy hasn't been tested against measurement."], "structure": {"origin_choice": 2, "cell": {"a": 10.127}, "sites": [["Ag", "8a", 0.125, 0.125, 0.125], ["Ir", "16d", 0.5, 0.5, 0.5], ["S", "32e", 0.2664, 0.2664, 0.2664]], "relaxed_in": "r²SCAN", "starting_structure": "a calculated one, made by putting other elements into a structure from the Materials Project or the Crystallography Open Database and relaxing it with the learned potential PET-OMat"}, "values": {"unscreened_plasma_energy_of_free_electrons_eV": 2.1, "lowest_plasmon_eV": 21.28, "interband_onset_eV": null, "reflectance_percent": {"450 nm": 35, "550 nm": 31, "633 nm": 28, "650 nm": 27}, "permittivity_at_633_nm": {"ε1": 9.6, "ε2": 3.2}, "interband_ε2": {"0.5 eV": 29, "0.75 eV": 5.5, "1 eV": 2.5, "1.25 eV": 2.1, "1.5 eV": 7.2, "2 eV": 3.5, "3 eV": 9.7, "5 eV": 7.6}, "colour_CIELAB": {"L*": 62, "a*": 0, "b*": -6, "C*": 6}, "sunlight_absorbed_by_an_opaque_piece_percent": 67, "daylight_through_a_10_nm_film_percent": 53, "absorption_of_a_small_sphere_in_water_um2_per_um3": {"400 to 700 nm": 6.7, "700 to 1350 nm": 7.8}, "mean_interband_ε2_from_800_to_2500_nm": 6.5}, "ground_state": {"method": "r²SCAN", "program": "dft", "energy_above_hull_meV_per_atom": 20, "magnetic_order": "none"}, "notes_on_the_results": {"notes": ["The mean ε₁ first rises through zero at 1.00 eV, but with an ε₂ of 3.0 that is too damped to count as a plasmon. With such a loss a zero counts only if its width is under a fifth of its energy, and this one's width is 0.23 eV, which depends on the assumed damping. The lowest zero that is sharp, or has little loss, is the plasmon at 21.28 eV.", "Up to 8 eV, the mean ε₂ of the transitions between bands has local peaks of 7.3 at 1.5 eV, 11 at 3.2 eV and 9.3 at 5.7 eV. It is already over 1 at 0.3 eV, the lowest energy that is looked at, so no onset is given. A clear window, in which it stays under 1 just above the plasmon, is looked for only where the plasmon lies under 5 eV.", "Between 0.5 and 5 eV, a small sphere of it in water absorbs with its most prominent peak at 0.90 eV, where its cross-section for each volume is 30 μm² per μm³ and ε is −3.4 + 3.2i. The sphere's plasmon needs ε₁ near −3.5 and a small ε₂."]}, "run_times": {"this_property": ["r²SCAN single point with independent-particle optics (14 atoms, 6×6×6 k-mesh, 174 bands, k·p interpolation between the k-points): 39 s on 4 vCPUs (AMD EPYC)."]}}